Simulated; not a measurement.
{"formula": "CdCr2Se3S", "space_group": "Imm2", "property": "orbital make-up of the electronic states", "method": {"name": "r²SCAN, with Löwdin's projections of the states", "program": "our DFT code", "known_error": "In our tests on 61 crystals, our DFT code and VASP agreed within 0.05 eV on a centre and 1 point on a share nine times in ten, but another choice of orbitals often changes a share by 10 to 60% of itself, and typically moves a centre by 0.1 eV, or by 0.3 for an early metal's d and 0.7 for a metal's p."}, "notes": ["Our DFT code projects the states on free atoms' orbitals, made orthogonal by Löwdin's method, and our own script averages over energy, so counts and shares are approximate.", "A shell's centre is the mean energy of the middle 80% of its filled states, over all its element's atoms, and its marks are the means around their 10% and 90% points. Its count includes its share of the bonds, so a formally empty shell has one too.", "In our tests against measurement (in arXiv:1505.05245 and arXiv:2007.11150), r²SCAN put the d states of Zn and Cd 1.6 to 3.2 eV too high.", "Energies are from the valence-band top, and states are counted down to −17 eV. A shell may have gaps between its marks, so its centre is a mean and needn't be a level. Weight in a distant band can pull a mark far out, and the centre too.", "The shares of the highest filled and the lowest empty state are means over any states that are degenerate with them. Those within 0.3 eV can differ, since a flatter band nearby can outweigh that state.", "The rest of the states lies in shells that aren't named, such as most elements' outer s, or in no orbital, as between the atoms. Most metals' empty p shells aren't projected on, so their neighbours' counts and shares take in part of that weight.", "These states are calculated without spin–orbit coupling, which would split Se 4p.", "The remaining notes are on the crystal's structure and ground state.", "r²SCAN can choose the wrong magnetic order, or give one to a crystal that really has none."], "caution": "The crystal's structure or ground state is in some doubt; see the notes after the results.", "values": {"filled_shells": {"Cd 4d": {"electrons_per_atom": 10.0, "centre_eV": -8.4, "lower_mark_eV": -8.5, "upper_mark_eV": -8.2}, "Cr 3d": {"electrons_per_atom": 4.7, "centre_eV": -2.09, "lower_mark_eV": -4.7, "upper_mark_eV": -1.0}, "Se 4p": {"electrons_per_atom": 4.8, "centre_eV": -2.66, "lower_mark_eV": -4.8, "upper_mark_eV": -0.8}, "S 3p": {"electrons_per_atom": 4.9, "centre_eV": -3.04, "lower_mark_eV": -4.9, "upper_mark_eV": -1.1}}, "shares_within_0.3_eV_of_the_valence_band_top_percent": {"Se 4p": 66, "S 3p": 15, "Cr 3d": 15, "Cd 4d": 1, "the rest": 3}, "shares_within_0.3_eV_of_the_conduction_band_bottom_percent": {"Cr 3d": 61, "Se 4p": 13, "S 3p": 6, "the rest": 20}, "shares_of_the_highest_filled_state_percent": {"Se 4p": 76, "S 3p": 19, "Cd 4d": 2, "Cr 3d": 1, "the rest": 3}, "shares_of_the_lowest_empty_state_percent": {"Cr 3d": 64, "Se 4p": 13, "S 3p": 4, "the rest": 19}, "other_spins_edge_below_the_valence_band_top_eV": 0.09, "other_spins_edge_above_the_conduction_band_bottom_eV": 0.09, "top_and_bottom_have_opposite_spins": false}, "structure": {"cell": {"a": 7.564, "b": 7.534, "c": 10.679}, "sites": [["Cd", "2a", 0, 0, 0], ["Cd", "2b", 0, 0.5, 0.2262], ["Cr", "4c", 0.2515, 0, 0.3526], ["Cr", "4d", 0, 0.2572, 0.6069], ["Se", "4c", 0.2183, 0, 0.5894], ["Se", "4d", 0, 0.2232, 0.3686], ["Se", "4d", 0, 0.2738, 0.8451], ["S", "4c", 0.2853, 0, 0.1248]], "relaxed_in": "r²SCAN", "starting_structure": "a calculated one from the Materials Project"}, "ground_state": {"method": "r²SCAN", "program": "our DFT code", "energy_above_hull_meV_per_atom": 8, "magnetic_order": "ferromagnetic"}, "notes_on_the_results": {"notes": ["The remaining notes are on the crystal's structure and ground state.", "Without a U, the gap in r²SCAN of a compound with moments on an open d shell can be several times too narrow."]}, "run_times": {"this_property": ["Our DFT code, r²SCAN single point with density of states (14 atoms, 6×6×6 k-mesh, 11×11×11 k-mesh for the density of states, spin-polarised): 5.4 min on 16 vCPUs (Intel Xeon)."]}}